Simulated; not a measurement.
{"material": "amorphous ZrO₂ on monolayer MoSe₂", "family": "amorphous insulators on monolayer channels", "design": {"channel": "MoSe2", "host": "Zr", "guest": null, "share": 0.3, "nitrogen": 0}, "what": "one periodic stack of amorphous ZrO₂ and monolayer MoSe₂, with two interfaces", "formula": "Mo12Zr39H8O82Se24", "method": "A stack is periodic, with one perfect trigonal prismatic sheet of 12 formula units between the two faces of a film of the insulator. The film was melted and quenched alone by the learned potential PET-MAD, with every mass set to 25 u, and four hydrogens on each face, which extra anions balance (two H₂O in an oxide). Restraints kept it within 21 Å, the anions apart, and each hydrogen on an anion near its face. That potential, with D3's dispersion, laid the sheet on the film and set the stack's height. Then r²SCAN+rVV10 relaxed its atoms for up to about eight steps at Γ, and r²SCAN at one other k-point lined up the sheet and the film's middle by the potentials at their atoms. The insulator's edges are medians over 6 cells of the glass alone, which PET-MAD quenched and r²SCAN relaxed. They are from PBE0 with 1/ε∞ of exact exchange, in one snapshot of PET-MAD's zero-point and 300 K vibrations. The sheet is cut from the 2H crystal, as r²SCAN+rVV10 relaxes that. Its edges are the free sheet's in HSE06, each moved as spin–orbit coupling moves r²SCAN's. The code is our DFT code, but for the crystal, the spin–orbit shifts and the glass's ε∞, which are VASP's.", "check_against_measurements": {"summary": "This method failed its check, against 20 barriers for holes by photoemission on MoS₂ and WS₂ of one or more layers. A change of insulator was 1.31 eV off (root mean square), where 0.5 was allowed and predicting no change gives 1.28. The values were 1.0 eV off, and the worst, one each of TiO₂ and ZnO, 2.5 eV. Three changes of channel on silica were 0.95 eV off, against 0.57. Six conduction edges by internal photoemission were from 0.4 eV too low to 1.4 eV too high. These figures are from before hydrogen was tethered to the anions in the melt. The channel's gap, which the barrier for electrons subtracts, is unchecked, as are the density, the permittivity and the bonds.", "properties": {}}, "caveats": ["The barriers rest on the dipoles of the film's faces, which the potential and the assumed amount of hydrogen set, and the standard errors leave that out. The potential feels no long-range field, and nothing keeps a film unpolarised. So a stack's barriers are for the film's middle, between faces whose own can differ by 2 eV. An insulator that is grown on a sheet may meet it quite differently, and its screening of the sheet's gap isn't included.", "A stack has a gap if r²SCAN gives it over 0.3 eV at its one k-point. The others are averaged in, and the mean is unsound if they are the majority.", "By our own rule, a cell is partly crystallised if its cations' strongest Bragg peak is over half a perfect crystal's. Glassy ones have 0.15 to 0.4 of it, and some lie between.", "The hybrid's gaps of these glasses can miss those of real films by about 2 eV either way. Silica's is 9.9 eV against a measured 8.9 (Afanas'ev and Stesmans, 2000).", "The quick quench leaves defects in some films, such as molecules of water, or silicon with under four anions."], "this_stack": {"electron_barrier_ev": 1.482, "hole_barrier_ev": 2.167, "r2scan_gap_at_one_k_point_ev": 2.0}, "mean_of_all_stacks": {"electron_barrier_ev": 1.47, "hole_barrier_ev": 2.178, "percent_with_a_gap": 100.0}, "partly_crystallised": false, "strongest_bragg_peak_of_the_cations": 0.225, "closest_pair_across_without_hydrogen": {"atoms": "Se–O", "angstrom": 3.16}, "hydrogens_on_no_anion": 0, "oxygens_with_two_or_more_hydrogens": 0, "quench_ps": 14.1, "structure_from_learned_potential": {"lattice_angstrom": [[11.46, 0.0, 0.0], [-5.73, 9.924, 0.0], [0.0, 0.0, 23.799]], "sites_fractional": [["Mo", 0.1632, 0.6867, 0.0674], ["Se", 0.8314, 0.3549, 0.9971], ["Se", 0.8301, 0.3544, 0.1366], ["Mo", 0.3297, 0.0211, 0.0665], ["Se", 0.9967, 0.6865, 0.9977], ["Se", 0.9965, 0.6874, 0.1367], ["Mo", 0.1643, 0.1888, 0.0665], ["Se", 0.8318, 0.8557, 0.9975], ["Se", 0.8309, 0.8543, 0.1362], ["Mo", 0.3308, 0.5211, 0.0669], ["Se", 0.9966, 0.19, 0.998], ["Se", 0.9983, 0.188, 0.1369], ["Mo", 0.4978, 0.854, 0.0671], ["Se", 0.1633, 0.5207, 0.998], ["Se", 0.1648, 0.5214, 0.137], ["Mo", 0.4974, 0.3553, 0.066], ["Se", 0.1636, 0.0207, 0.9971], ["Se", 0.1638, 0.0223, 0.1359], ["Mo", 0.6641, 0.6876, 0.0663], ["Se", 0.3307, 0.3552, 0.9967], ["Se", 0.3312, 0.3544, 0.136], ["Mo", 0.8313, 0.022, 0.0671], ["Se", 0.4974, 0.6876, 0.9971], ["Se", 0.4981, 0.6877, 0.1363], ["Mo", 0.6652, 0.188, 0.0666], ["Se", 0.3304, 0.8546, 0.9984], ["Se", 0.3304, 0.855, 0.1363], ["Mo", 0.8303, 0.5206, 0.0669], ["Se", 0.4982, 0.1879, 0.9969], ["Se", 0.4962, 0.1869, 0.1346], ["Mo", 0.9977, 0.8542, 0.067], ["Se", 0.6645, 0.5213, 0.9966], ["Se", 0.6634, 0.5215, 0.1358], ["Mo", 0.9975, 0.3554, 0.0676], ["Se", 0.6641, 0.0204, 0.9973], ["Se", 0.6643, 0.0214, 0.1365], ["Zr", 0.7283, 0.0907, 0.7289], ["O", 0.3249, 0.8007, 0.4232], ["O", 0.2538, 0.9642, 0.6547], ["Zr", 0.0588, 0.2407, 0.6873], ["Zr", 0.6791, 0.6233, 0.806], ["O", 0.5547, 0.6455, 0.3695], ["Zr", 0.4973, 0.7777, 0.7148], ["Zr", 0.3174, 0.1643, 0.6385], ["O", 0.0088, 0.856, 0.5587], ["O", 0.77, 0.5434, 0.5984], ["Zr", 0.124, 0.0127, 0.4992], ["O", 0.3822, 0.1787, 0.7235], ["Zr", 0.1221, 0.5966, 0.7104], ["O", 0.8359, 0.2338, 0.4563], ["O", 0.7265, 0.551, 0.3418], ["O", 0.5259, 0.8072, 0.4913], ["Zr", 0.0036, 0.2169, 0.8235], ["O", 0.1806, 0.1047, 0.5752], ["O", 0.4173, 0.2592, 0.4998], ["O", 0.8717, 0.8188, 0.3304], ["O", 0.9246, 0.4723, 0.2827], ["O", 0.5304, 0.0832, 0.4425], ["O", 0.3243, 0.9491, 0.808], ["O", 0.0683, 0.6323, 0.6257], ["O", 0.1235, 0.8812, 0.2537], ["O", 0.1902, 0.3925, 0.8626], ["O", 0.9311, 0.2655, 0.7453], ["O", 0.3201, 0.5479, 0.4485], ["O", 0.0761, 0.7243, 0.3633], ["O", 0.1559, 0.7786, 0.7363], ["O", 0.5759, 0.3133, 0.3842], ["O", 0.7279, 0.464, 0.8095], ["O", 0.3208, 0.5291, 0.5566], ["O", 0.0087, 0.8497, 0.4473], ["O", 0.0833, 0.0611, 0.6817], ["Zr", 0.9709, 0.99, 0.6065], ["Zr", 0.4042, 0.6932, 0.3877], ["O", 0.316, 0.7044, 0.8812], ["O", 0.8661, 0.0331, 0.7887], ["O", 0.4277, 0.9589, 0.5731], ["O", 0.5904, 0.8881, 0.3763], ["O", 0.6455, 0.4931, 0.706], ["O", 0.2606, 0.6194, 0.3324], ["O", 0.5851, 0.9879, 0.6677], ["Zr", 0.8765, 0.4511, 0.6181], ["O", 0.721, 0.3213, 0.5463], ["O", 0.3925, 0.3652, 0.4017], ["Zr", 0.9628, 0.8539, 0.8536], ["Zr", 0.5635, 0.3348, 0.7537], ["O", 0.0865, 0.5467, 0.438], ["O", 0.0782, 0.7804, 0.8683], ["Zr", 0.7226, 0.3655, 0.3213], ["O", 0.7241, 0.7332, 0.5619], ["O", 0.308, 0.6588, 0.7679], ["O", 0.7381, 0.7214, 0.4448], ["O", 0.5104, 0.6456, 0.8322], ["O", 0.9138, 0.481, 0.7044], ["Zr", 0.3413, 0.5007, 0.6416], ["Zr", 0.1675, 0.5265, 0.51], ["O", 0.0757, 0.9757, 0.784], ["Zr", 0.0622, 0.5173, 0.3499], ["O", 0.5912, 0.9225, 0.7689], ["Zr", 0.9154, 0.1901, 0.5293], ["Zr", 0.0462, 0.1802, 0.3867], ["Zr", 0.2147, 0.7494, 0.8246], ["O", 0.4218, 0.5565, 0.7174], ["O", 0.1461, 0.4458, 0.6685], ["O", 0.4769, 0.4235, 0.8006], ["Zr", 0.5338, 0.674, 0.5405], ["O", 0.1881, 0.1634, 0.4409], ["Zr", 0.2456, 0.8073, 0.6102], ["O", 0.1676, 0.2994, 0.766], ["O", 0.0588, 0.3416, 0.3547], ["O", 0.9771, 0.4109, 0.546], ["Zr", 0.5962, 0.5067, 0.4091], ["O", 0.3196, 0.723, 0.6604], ["Zr", 0.5845, 0.3912, 0.5494], ["Zr", 0.6206, 0.1207, 0.6026], ["O", 0.8711, 0.8168, 0.6555], ["Zr", 0.8997, 0.9175, 0.7321], ["Zr", 0.2329, 0.9795, 0.746], ["O", 0.5161, 0.5153, 0.4939], ["O", 0.0064, 0.1971, 0.6035], ["O", 0.7714, 0.7195, 0.8753], ["O", 0.8633, 0.4364, 0.388], ["O", 0.2395, 0.7319, 0.5275], ["O", 0.2663, 0.3063, 0.6564], ["O", 0.9473, 0.0321, 0.5189], ["O", 0.7181, 0.0708, 0.5487], ["Zr", 0.3338, 0.4828, 0.7947], ["Zr", 0.1302, 0.7582, 0.4433], ["O", 0.0787, 0.0845, 0.3301], ["Zr", 0.8559, 0.7138, 0.5082], ["O", 0.1136, 0.3212, 0.4871], ["O", 0.9702, 0.627, 0.4987], ["O", 0.7077, 0.1829, 0.3327], ["Zr", 0.6819, 0.6456, 0.6508], ["Zr", 0.3968, 0.164, 0.4176], ["O", 0.2675, 0.964, 0.4801], ["O", 0.7804, 0.2544, 0.6472], ["O", 0.5037, 0.228, 0.6087], ["Zr", 0.3131, 0.3676, 0.4754], ["O", 0.6316, 0.3386, 0.2497], ["O", 0.6739, 0.7491, 0.728], ["Zr", 0.7401, 0.8286, 0.3796], ["O", 0.8491, 0.0356, 0.3988], ["O", 0.0153, 0.0643, 0.8797], ["O", 0.8939, 0.2924, 0.8498], ["O", 0.7173, 0.4929, 0.477], ["O", 0.8551, 0.0424, 0.6796], ["Zr", 0.4301, 0.9145, 0.4917], ["O", 0.5321, 0.7049, 0.6293], ["O", 0.2706, 0.024, 0.3672], ["O", 0.8711, 0.7526, 0.7797], ["Zr", 0.0822, 0.9057, 0.3303], ["Zr", 0.6946, 0.0902, 0.3998], ["O", 0.057, 0.5547, 0.7962], ["Zr", 0.8557, 0.4234, 0.4718], ["Zr", 0.8642, 0.3997, 0.7888], ["O", 0.5103, 0.4814, 0.6039], ["O", 0.6749, 0.236, 0.7565], ["H", 0.9356, 0.4776, 0.2425], ["H", 0.7913, 0.6443, 0.3306], ["H", 0.2057, 0.8845, 0.2401], ["H", 0.574, 0.2968, 0.2184], ["H", 0.5076, 0.7225, 0.8472], ["H", 0.1866, 0.4488, 0.8919], ["H", 0.0772, 0.1031, 0.9107], ["H", 0.3429, 0.7449, 0.9177]]}, "structure_after_r2scan": {"lattice_angstrom": [[11.46, 0.0, 0.0], [-5.73, 9.924, 0.0], [0.0, 0.0, 23.799]], "sites_fractional": [["Mo", 0.1325, 0.6912, 0.0696], ["Se", 0.7997, 0.3582, 0.9994], ["Se", 0.8004, 0.358, 0.1393], ["Mo", 0.2995, 0.0245, 0.0694], ["Se", 0.9653, 0.6907, 1.0], ["Se", 0.9657, 0.6908, 0.1398], ["Mo", 0.1334, 0.1923, 0.0691], ["Se", 0.8001, 0.8588, 0.0001], ["Se", 0.8003, 0.8585, 0.1401], ["Mo", 0.2999, 0.5249, 0.0696], ["Se", 0.9658, 0.1919, 0.9996], ["Se", 0.9674, 0.1922, 0.1394], ["Mo", 0.4673, 0.8585, 0.0699], ["Se", 0.1329, 0.5248, 0.9996], ["Se", 0.1329, 0.5248, 0.1395], ["Mo", 0.4668, 0.3591, 0.0694], ["Se", 0.1333, 0.0236, 0.0002], ["Se", 0.1331, 0.0262, 0.1392], ["Mo", 0.6344, 0.6916, 0.0699], ["Se", 0.3007, 0.3591, 0.9994], ["Se", 0.2998, 0.3582, 0.1394], ["Mo", 0.8001, 0.0251, 0.0699], ["Se", 0.4683, 0.6915, 0.0004], ["Se", 0.467, 0.6914, 0.1396], ["Mo", 0.6338, 0.1913, 0.0695], ["Se", 0.2998, 0.8581, 0.0001], ["Se", 0.2998, 0.8579, 0.1392], ["Mo", 0.7992, 0.5243, 0.0696], ["Se", 0.467, 0.1918, 0.9996], ["Se", 0.4654, 0.1906, 0.1382], ["Mo", 0.966, 0.8578, 0.07], ["Se", 0.6336, 0.5252, 0.9994], ["Se", 0.6334, 0.5248, 0.1397], ["Mo", 0.9666, 0.3584, 0.0694], ["Se", 0.6336, 0.0246, 0.9997], ["Se", 0.6336, 0.0252, 0.1398], ["Zr", 0.7391, 0.0897, 0.7272], ["O", 0.333, 0.799, 0.4224], ["O", 0.2648, 0.9632, 0.6548], ["Zr", 0.0689, 0.24, 0.6863], ["Zr", 0.6892, 0.6225, 0.8052], ["O", 0.5628, 0.6444, 0.3688], ["Zr", 0.5063, 0.7769, 0.7135], ["Zr", 0.3275, 0.1634, 0.6382], ["O", 0.0174, 0.8549, 0.5576], ["O", 0.7786, 0.5414, 0.5979], ["Zr", 0.134, 0.0126, 0.4988], ["O", 0.3924, 0.1765, 0.7228], ["Zr", 0.1329, 0.596, 0.7097], ["O", 0.8461, 0.2341, 0.4549], ["O", 0.7341, 0.5502, 0.3398], ["O", 0.5332, 0.8047, 0.4899], ["Zr", 0.0144, 0.2163, 0.8229], ["O", 0.1903, 0.1012, 0.5752], ["O", 0.4254, 0.2573, 0.4998], ["O", 0.88, 0.8185, 0.3302], ["O", 0.9287, 0.4702, 0.2809], ["O", 0.5381, 0.082, 0.4416], ["O", 0.3329, 0.9452, 0.8075], ["O", 0.0781, 0.6311, 0.625], ["O", 0.1335, 0.8865, 0.2536], ["O", 0.1994, 0.3932, 0.8613], ["O", 0.9416, 0.2648, 0.7445], ["O", 0.3273, 0.5458, 0.4467], ["O", 0.0854, 0.7249, 0.3625], ["O", 0.1627, 0.7761, 0.7363], ["O", 0.5875, 0.314, 0.3848], ["O", 0.7373, 0.4621, 0.8081], ["O", 0.3288, 0.5251, 0.5547], ["O", 0.0184, 0.85, 0.4468], ["O", 0.0936, 0.0606, 0.6813], ["Zr", 0.9809, 0.9893, 0.606], ["Zr", 0.4126, 0.6927, 0.386], ["O", 0.3183, 0.6985, 0.8825], ["O", 0.8757, 0.0329, 0.7865], ["O", 0.437, 0.9577, 0.5723], ["O", 0.5973, 0.888, 0.3753], ["O", 0.6544, 0.4912, 0.7048], ["O", 0.2677, 0.6187, 0.3314], ["O", 0.5964, 0.9878, 0.6659], ["Zr", 0.8874, 0.4506, 0.6175], ["O", 0.7307, 0.3208, 0.5446], ["O", 0.403, 0.3637, 0.4014], ["Zr", 0.9731, 0.8528, 0.8532], ["Zr", 0.5737, 0.3334, 0.753], ["O", 0.094, 0.5458, 0.4364], ["O", 0.0862, 0.7771, 0.8687], ["Zr", 0.7283, 0.3626, 0.3199], ["O", 0.7336, 0.7322, 0.5609], ["O", 0.3186, 0.6585, 0.7668], ["O", 0.7467, 0.7212, 0.4438], ["O", 0.5211, 0.6466, 0.8306], ["O", 0.9242, 0.4796, 0.7033], ["Zr", 0.3511, 0.4997, 0.6403], ["Zr", 0.1773, 0.5263, 0.5078], ["O", 0.0844, 0.9729, 0.7833], ["Zr", 0.0686, 0.5167, 0.3481], ["O", 0.6005, 0.9222, 0.7672], ["Zr", 0.9246, 0.1902, 0.5288], ["Zr", 0.0528, 0.183, 0.3891], ["Zr", 0.2216, 0.7461, 0.8249], ["O", 0.4316, 0.5555, 0.716], ["O", 0.156, 0.445, 0.6672], ["O", 0.4865, 0.4232, 0.7992], ["Zr", 0.544, 0.6736, 0.5395], ["O", 0.1997, 0.1637, 0.441], ["Zr", 0.2534, 0.8069, 0.6091], ["O", 0.178, 0.2991, 0.7649], ["O", 0.0641, 0.3409, 0.3536], ["O", 0.9878, 0.4098, 0.5446], ["Zr", 0.6061, 0.5069, 0.408], ["O", 0.3292, 0.7241, 0.6594], ["Zr", 0.5942, 0.391, 0.5484], ["Zr", 0.6299, 0.1204, 0.6011], ["O", 0.8804, 0.816, 0.6546], ["Zr", 0.9081, 0.9153, 0.7315], ["Zr", 0.2426, 0.9775, 0.7457], ["O", 0.5252, 0.5141, 0.493], ["O", 0.0169, 0.1964, 0.6024], ["O", 0.7821, 0.7194, 0.8744], ["O", 0.8712, 0.4371, 0.3868], ["O", 0.2483, 0.7303, 0.5264], ["O", 0.2759, 0.3051, 0.6546], ["O", 0.9578, 0.033, 0.5178], ["O", 0.7264, 0.0703, 0.5467], ["Zr", 0.3439, 0.482, 0.7937], ["Zr", 0.1392, 0.7581, 0.4425], ["O", 0.0855, 0.0852, 0.3336], ["Zr", 0.865, 0.7131, 0.507], ["O", 0.1203, 0.3186, 0.4836], ["O", 0.9797, 0.6266, 0.498], ["O", 0.719, 0.1829, 0.3315], ["Zr", 0.6915, 0.6442, 0.6499], ["Zr", 0.4051, 0.1643, 0.4174], ["O", 0.2766, 0.9625, 0.4798], ["O", 0.7929, 0.2531, 0.6452], ["O", 0.5141, 0.2286, 0.608], ["Zr", 0.3225, 0.3675, 0.4748], ["O", 0.6144, 0.3226, 0.2544], ["O", 0.684, 0.7484, 0.7269], ["Zr", 0.7481, 0.8287, 0.3785], ["O", 0.8555, 0.0343, 0.3987], ["O", 0.0219, 0.0626, 0.8784], ["O", 0.9058, 0.2932, 0.8489], ["O", 0.727, 0.4934, 0.4759], ["O", 0.8658, 0.0416, 0.6778], ["Zr", 0.4385, 0.9132, 0.4907], ["O", 0.5407, 0.7032, 0.6281], ["O", 0.279, 0.0228, 0.3675], ["O", 0.881, 0.7508, 0.779], ["Zr", 0.0905, 0.9078, 0.3307], ["Zr", 0.7023, 0.09, 0.399], ["O", 0.0677, 0.5523, 0.795], ["Zr", 0.8651, 0.4232, 0.4705], ["Zr", 0.874, 0.3979, 0.7878], ["O", 0.52, 0.4818, 0.6026], ["O", 0.6863, 0.2353, 0.7551], ["H", 0.9426, 0.4756, 0.2409], ["H", 0.7994, 0.6432, 0.3284], ["H", 0.2112, 0.885, 0.2393], ["H", 0.5407, 0.2832, 0.2284], ["H", 0.5216, 0.7263, 0.8442], ["H", 0.1956, 0.4508, 0.89], ["H", 0.0764, 0.0982, 0.9118], ["H", 0.3614, 0.7445, 0.9167]]}, "definitions": "The barrier for holes is the channel's valence edge less the insulator's, and that for electrons is the insulator's conduction edge less the channel's. By our own rule, the glass's valence edge passes over one filled level for every 20 anions, which in oxides usually puts it 0.2 to 0.7 eV under the highest, and with nitrogen can put it further. Its conduction edge passes over up to as many empty levels that are spread over fewer than ten atoms.", "run_times": ["r²SCAN and HSE06 on the channel in our DFT code, 2 runs (3 to 12 atoms): 10 to 58 s each on 16 vCPUs (AMD EPYC).", "melt, quench and vibrations of the glass with PET-MAD, 6 runs (99 atoms): 888 to 1,535 s each on 4 vCPUs (AMD EPYC, Intel Xeon).", "r²SCAN relaxation of the glass in our DFT code, 6 runs (99 atoms): 70 to 394 s each on 16 vCPUs (AMD EPYC, Intel Xeon).", "levels of the glass in our DFT code, once with HSE06 and twice with dielectric-dependent PBE0, 6 runs (99 atoms): 195 to 486 s each on 16 vCPUs (AMD EPYC, Intel Xeon).", "melt and quench of the film with PET-MAD, 16 runs (129 atoms): 1,413 to 2,103 s each on 4 vCPUs (AMD EPYC).", "relaxation of the sheet on the film with PET-MAD and D3, 16 runs (165 atoms): 474 to 759 s each on 4 vCPUs (AMD EPYC).", "r²SCAN+rVV10 relaxation of the stack in our DFT code, 16 runs (165 atoms): 70 to 221 s each on 16 vCPUs (AMD EPYC)."]}